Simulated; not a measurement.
{"formula": "Ba2ScRhO6", "space_group": "Fm-3m", "property": "Bader charges", "method": {"name": "r²SCAN, with Bader's analysis of the density", "program": "our DFT code", "known_error": "In our tests on over 100 crystals, our DFT code's and VASP's mean charges of an element differed by 0.01 e in the median, and by about 0.3 e at most, in perchlorates, where our DFT code's match a calculation with all the electrons."}, "notes": ["A Bader charge is not an oxidation state: in a salt it's usually smaller, and in an alloy it also counts how the atoms share the space.", "Our own script averages the atoms' charges, and gives any maximum of the density on a bond between two like atoms of a non-metal or metalloid to those atoms.", "Electrons between the atoms, as in an electride, count as an atom's unless the density has a maximum there.", "The remaining notes are on the crystal's structure and ground state.", "Without a U, r²SCAN can turn an insulating oxide or halide with moments into a metal.", "r²SCAN can give a metal moments that are too large, or that the real one lacks, and can choose the wrong order."], "caution": "The crystal's structure or ground state is in some doubt; see the notes after the results.", "values": {"mean_charges_e": {"Ba": 1.58, "Sc": 2.07, "Rh": 1.81, "O": -1.17}, "mean_basin_volumes_Å3": {"Ba": 21.1, "Sc": 8.2, "Rh": 10.0, "O": 12.3}}, "structure": {"cell": {"a": 8.126}, "sites": [["Ba", "8c", 0.25, 0.25, 0.25], ["Sc", "4a", 0, 0, 0], ["Rh", "4b", 0.5, 0.5, 0.5], ["O", "24e", 0.2579, 0, 0]], "relaxed_in": "r²SCAN", "starting_structure": "a calculated one from the Alexandria database"}, "ground_state": {"method": "r²SCAN", "program": "our DFT code", "energy_above_hull_meV_per_atom": 0, "magnetic_order": "ferromagnetic"}, "notes_on_the_results": {"notes": ["The remaining notes are on the crystal's structure and ground state.", "The Rh ions lie on a symmetry axis and, by a rough count from the net moment, may have their d level partly filled. Uniform strains that split it led to no clearly lower state, but no run started from a Jahn–Teller distortion that alternates from ion to ion. So r²SCAN could have missed a gap that needs such a distortion, or an order of the orbitals or charges.", "The ground state leaves out spin–orbit coupling, which is strong on Rh, and can change or remove the moments, and with them the order and any gap."]}, "run_times": {"this_property": ["Our DFT code, r²SCAN single point with Bader charges (10 atoms, 1,024 k-points, spin-polarised): 17 s on 4 vCPUs (AMD EPYC)."]}}